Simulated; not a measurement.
{"subject": "Diffusion of one Zn adatom on Ir(100)", "series": ["Adatoms on Ir(100), in which the adatom changes", "Zn adatoms on metals' fcc (100) faces, in which the substrate's metal changes"], "substrate": "The cell has Ir₈₀ and one adatom, in 10.84 × 10.84 Å at 90°, and is 23.2 Å high. It was cut from the fcc crystal (a = 3.834 Å in r²SCAN+rVV10), with close-packed rows along x, and its lowest 32 atoms are held. The clean slab was relaxed in each semilocal method, also from one random shake, which found nothing lower by over 0.02 eV. No other reconstruction was tried, whatever the real face does.", "method": {"r²SCAN+rVV10": "Plane-wave PAW in the DFT code, with a cutoff of 570 eV (the middle of a smooth one), 3 × 3 k-points centred on Γ, Gaussian smearing of 0.15 eV extrapolated to zero, and a dipole correction. Sites and saddles were run without spin, unless a test of each found a lower magnetic state. Each site and saddle is converged to 0.03 eV/Å on DFT's own forces, and each saddle's DFT curvature along its path is negative or nearly zero, unless a doubt says otherwise. Forces had an SCF tolerance of 1e-6 eV an atom, which is looser than the default. Each energy had the default, and the program's search for lower electronic states.", "PBEsol": "Converged in the same way at its own lattice constant (-0.1%), with a cutoff of 420 eV. Its points began at r²SCAN+rVV10's, and it had no search of its own for other sites or paths.", "RPBE": "Converged in the same way at its own lattice constant (+1.4%), with a cutoff of 420 eV. Its points began at r²SCAN+rVV10's, and it had no search of its own for other sites or paths.", "search": "The learned potential PET-MAD-S v1.6.0 and then PET-OMAD-S v1.0.0, corrected to this case's 9 r²SCAN+rVV10 points, proposed the structures. From 5 unlike places it found 1 site and traced 1 path between sites, and 2 exchanges with one surface atom, of which DFT followed the lowest if it came within about 0.6 eV of the hops. Every energy here is DFT's, but which sites a saddle joins, and the stability of each point in other directions, rest on that corrected potential. An exchange that DFT didn't follow can still end far below the adatom's lowest site.", "left_out": "The energies have no zero-point or thermal part, and no spin–orbit coupling. The cell is neutral, and the surface has no defects but those named."}, "known_errors": ["Against 87 measured barriers on flat faces, mostly of metals, r²SCAN+rVV10's median error is 26% (0.08 eV), more often too high than too low, which misses our mark of 20%. Between cases that share an adatom or a substrate and differ by over 0.1 eV, it has the right order in 169 of 186 pairs, with a mean error of 47% of the mean difference. The measurements have errors too, and those of different laboratories sometimes differ severalfold. On the 67 that all three have, the median errors are 25% in r²SCAN+rVV10, 26% in PBEsol and 19% in RPBE.", "Against 26 measured adsorption energies of metal atoms, nearly all on metals, r²SCAN+rVV10's median error is 26% (0.53 eV; always guessing the measured median gives 15%), and it binds too strongly in 21. That misses our mark of 10%.", "A harder search from other starts, begun on another potential, was made for 24 random cases of this sort. It changed none of 31 barriers by over 0.03 eV, and 2 more had a value in only one of the searches. Rearranged structures are only met by chance, and it met one over 0.1 eV below the usual search's lowest in 1 of those cases. In one its lowest site was 1.6 eV (20%) higher.", "In 15 random cases on flat metals, two more layers with a finer k-mesh and more vacuum changed barriers by a mean of 0.01 eV (2% of their mean size) and at most 0.03 eV, and adsorption energies by a mean of 0.04 eV (1% or less of their mean size) and at most 0.14 eV. In 1 case the larger cell gave no barrier. In one more the two cells' lowest sites were unlike structures, 2.8 eV apart.", "In 11 random cases on flat metals, a wider cell changed barriers by a mean of 0.01 eV (3% of their mean size) and at most 0.07 eV, and adsorption energies by a mean of 0.04 eV (1% of their mean size) and at most 0.11 eV. In one more the two cells' lowest sites were unlike structures, 1.1 eV apart."], "meanings": "An adsorption energy is from the clean slab and the free atom, and is negative where the atom binds. A barrier for hopping is the highest saddle on the lowest route that was found from the adatom's lowest site to a copy of it, less that site's energy. A structure counts as rearranged, and not as a site, if an atom of the slab has left its place, or if the adatom lies over 2 Å below where it would touch the slab from above (by covalent radii).", "energies_eV": {"barrier for hopping, in the easiest direction": {"r²SCAN+rVV10": 0.761, "PBEsol": 0.74, "RPBE": 0.585}, "adsorption energy": {"r²SCAN+rVV10": -3.093, "PBEsol": -2.886, "RPBE": -2.002}}, "agreement_between_methods": ["The barrier for hopping spans 0.176 eV among these 3 methods, or 25% of their mean size.", "The adsorption energy spans 1.091 eV among these 3 methods, or 41% of their mean size.", "They agree on the sign of each energy that more than one of them gives."], "rates_per_second": {"about": "At 25, 100, 250 and 400 °C, for crossing one copy of that saddle from the site that its barrier counts from, by transition-state theory with no tunnelling or recrossing. Every method takes r²SCAN+rVV10's prefactors, which treat the adatom alone, on a held slab, as a quantum harmonic oscillator. The prefactors haven't been checked against measurements, and an error of 0.1 eV in a barrier changes a rate 49-fold at 25 °C and 5.6-fold at 400 °C.", "hopping, in the easiest direction": {"prefactor": "4.4e12, 4.3e12, 4.3e12, 4.3e12 (from vibrations of 4.1, 4.1 and 5.7 THz at the site, and 3.7 and 6.1 THz across the saddle)", "r²SCAN+rVV10": "6.0e-1, 2.3e2, 2.0e5, 8.7e6", "PBEsol": "1.4e0, 4.4e2, 3.2e5, 1.2e7", "RPBE": "5.7e2, 5.5e4, 1.0e7, 1.8e8", "fastest_over_slowest": "9.4e2, 2.4e2, 50, 21"}}, "routes_in_r²SCAN+rVV10": {"barrier for hopping, in the easiest direction": "Routes of this height span the whole plane. On the corrected potential one of them has 1 move, of 2.7 Å, and advances by (0.0, 2.7) Å."}, "sites_and_saddles_in_r²SCAN+rVV10": {"lowest site": {"place": "a fourfold hollow", "nearest_neighbours_A": "4 Ir at 2.55", "height_over_the_clean_slab's_outermost_atom_A": 1.66, "most_displaced_atom_of_the_slab": "Ir, by 0.04 Å", "adatom's_Bader_charge_e": 0.47, "adatom's_Hirshfeld_moment_muB": 0.0, "change_in_the_work_function_eV": -0.36, "atoms_around_the_adatom_A": "Zn 0.00 0.00 0.00; Ir 1.38 -1.38 -1.64; Ir 1.38 1.38 -1.64; Ir -1.38 -1.38 -1.64; Ir -1.38 1.38 -1.64; Ir 0.00 0.00 -3.45"}, "saddle of the hop": {"energy_over_the_lowest_site_eV": 0.761, "place": "a bridge", "nearest_neighbours_A": "2 Ir at 2.45", "height_over_the_clean_slab's_outermost_atom_A": 2.02, "most_displaced_atom_of_the_slab": "Ir, by 0.04 Å", "adatom's_Bader_charge_e": 0.45, "adatom's_Hirshfeld_moment_muB": 0.0, "change_in_the_work_function_eV": -0.58, "adatom's_rough_share_of_the_motion_along_the_path": 0.99, "atoms_around_the_adatom_A": "Zn 0.00 0.00 0.00; Ir 1.40 0.00 -2.01; Ir -1.40 0.00 -2.01; Ir 1.36 -2.72 -2.01; Ir -1.36 -2.72 -2.01; Ir 1.36 2.72 -2.01; Ir -1.36 2.72 -2.01; Ir 0.00 1.36 -3.81; Ir 0.00 -1.36 -3.81"}}, "clean_surface": {"work_function_eV": {"r²SCAN+rVV10": 5.73, "PBEsol": 5.68, "RPBE": 5.4}, "top_layer's_d_band_centre_from_the_Fermi_level_eV": {"r²SCAN+rVV10": {"Ir": -2.19}}}, "free_atom": {"moment_muB": {"r²SCAN+rVV10": 0.0, "PBEsol": 0.0, "RPBE": 0.0}}, "run_times": ["r²SCAN+rVV10 relaxation of a bulk metal in the DFT code (1 atoms): 12 s on 8 vCPUs (AMD EPYC).", "r²SCAN+rVV10 relaxation of a clean slab (80 atoms): 676 s on 16 vCPUs (AMD EPYC).", "search for sites and paths on the learned potential PET-MAD-S v1.6.0 (81 atoms): 191 s on 8 vCPUs (AMD EPYC).", "r²SCAN+rVV10 single points that steer the search in the DFT code, 2 runs (81 atoms): 18 to 27 s each on one H100.", "search for sites and paths on the learned potential PET-OMAD-S v1.0.0, corrected to the DFT points so far, 2 runs (81 atoms): 87 to 101 s each on 8 vCPUs (Intel Xeon).", "r²SCAN+rVV10 points that settle a minimum, and its search for lower states, in the DFT code (81 atoms): 47 s on one H100.", "r²SCAN+rVV10 points that settle a saddle, and its search for lower states, in the DFT code (81 atoms): 55 s on one H100.", "r²SCAN+rVV10 single point of a clean slab, with the search for lower states, in the DFT code (80 atoms): 773 s on 16 vCPUs (AMD EPYC).", "r²SCAN+rVV10 states of a free atom in the DFT code (1 atoms): 24 s on 8 vCPUs (AMD EPYC).", "r²SCAN+rVV10 single points for the adatom's vibrations in the DFT code, 2 runs (81 atoms): 24 to 27 s each on one H100.", "PBEsol relaxation of a bulk metal in the DFT code (1 atoms): 8 s on 8 vCPUs (AMD EPYC).", "PBEsol relaxation of a clean slab, 2 runs (80 atoms): 42 to 250 s each on 16 vCPUs (AMD EPYC).", "PBEsol single point of a clean slab, with the search for lower states, in the DFT code (80 atoms): 277 s on 16 vCPUs (AMD EPYC).", "PBEsol states of a free atom in the DFT code (1 atoms): 11 s on 8 vCPUs (AMD EPYC).", "PBEsol points that settle a minimum, and its search for lower states, in the DFT code (81 atoms): 27 s on one H100.", "PBEsol points that settle a saddle, and its search for lower states, in the DFT code (81 atoms): 29 s on one H100.", "RPBE relaxation of a bulk metal in the DFT code (1 atoms): 9 s on 8 vCPUs (AMD EPYC).", "RPBE relaxation of a clean slab, 2 runs (80 atoms): 30 to 284 s each on 16 vCPUs (AMD EPYC).", "RPBE single point of a clean slab, with the search for lower states, in the DFT code (80 atoms): 300 s on 16 vCPUs (AMD EPYC).", "RPBE states of a free atom in the DFT code (1 atoms): 7 s on 8 vCPUs (AMD EPYC).", "RPBE points that settle a minimum, and its search for lower states, in the DFT code (81 atoms): 40 s on one H100.", "RPBE points that settle a saddle, and its search for lower states, in the DFT code (81 atoms): 30 s on one H100."]}